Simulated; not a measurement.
{"formula": "C6H4BF3O2", "space_group": "P-1", "property": "effective masses", "method": {"name": "r²SCAN+rVV10 without spin–orbit coupling or phonons, as the bare bands' conductivity masses, averaged over each edge's carriers at 300 K", "program": "The DFT code and BoltzTraP2 26.3.1", "known_error": "We have no test on crystals of molecules, whose masses depend strongly on the functional, and whose real carriers often hop as small polarons."}, "notes": ["A carrier's mass is the harmonic mean over directions.", "The distance to the next band is the least at one k-point, among the states within 0.1 eV of the edge.", "Values are capped at 50 mₑ. A heavier mass is only rough, and the interpolation's noise can make it far too light.", "Coordinates of k are in the reciprocal axes of the conventional cell.", "The remaining notes are on the crystal's structure and ground state.", "In a crystal of molecules, the gap in r²SCAN+rVV10 was typically 35 to 45% narrower than by G₀W₀ in our tests."], "structure": {"cell": {"a": 4.294, "b": 4.957, "c": 15.086, "alpha": 95.73, "beta": 91.25, "gamma": 94.22}, "sites": [["C", "2i", 0.106, 0.4052, 0.2446], ["C", "2i", 0.1246, 0.6421, 0.3905], ["C", "2i", 0.0869, 0.1828, 0.6362], ["C", "2i", 0.1026, 0.4222, 0.7863], ["C", "2i", 0.2221, 0.4344, 0.3317], ["C", "2i", 0.1954, 0.2157, 0.7241], ["H", "2i", 0.1606, 0.0237, 0.5886], ["H", "2i", 0.2398, 0.8542, 0.9146], ["H", "2i", 0.3603, 0.0791, 0.7459], ["H", "2i", 0.4754, 0.2576, 0.9691], ["B", "2i", 0.2411, 0.4477, 0.8837], ["O", "2i", 0.2712, 0.6837, 0.9397], ["O", "2i", 0.3495, 0.22, 0.9133], ["F", "2i", 0.2135, 0.2055, 0.1891], ["F", "2i", 0.2471, 0.672, 0.4735], ["F", "2i", 0.4323, 0.2715, 0.3582]], "relaxed_in": "r²SCAN+rVV10", "starting_structure": "a measured one from the Crystallography Open Database"}, "values": {"electron_mass_mₑ": 2.3, "electron_masses_by_direction_mₑ": {"at 15° from [1−10]": 1.8, "at 9° from [110]": 2.2, "at 16° from the normal to the ab plane": 3.5}, "electron_density_of_states_mass_mₑ": 2.2, "effective_density_of_conduction_states_at_300_K_per_cm3": 8.1e+19, "conduction_bottom_at": "zone-boundary point k = (0, 0.5, 0)", "distance_to_the_next_conduction_band_eV": 0.0, "hole_mass_mₑ": 2.3, "hole_masses_by_direction_mₑ": {"at 4° from the normal to the bc plane": 0.99, "at 3° from b": 3.6, "normal to the ab plane": "over 50"}, "hole_density_of_states_mass_mₑ": 4.2, "effective_density_of_valence_states_at_300_K_per_cm3": 2.2e+20, "valence_top_at": "zone-boundary point k = (0.5, −0.5, 0.5)", "distance_to_the_next_valence_band_eV": 0.0}, "ground_state": {"method": "r²SCAN+rVV10", "program": "dft", "energy_above_hull_meV_per_atom": 377, "magnetic_order": "none"}, "notes_on_the_results": {"notes": ["Holes, whose edge lies at the zone-boundary point k = (0.5, −0.5, 0.5): 0.99 mₑ at 4° from the normal to the bc plane, 3.61 at 3° from b and 260 normal to the ab plane, with a harmonic mean of 2.33. Their density-of-states mass, with all bands and valleys, is 4.23 mₑ. At the edge's own wavevector, the next band lies 0.01 eV lower. Among the states within 0.1 eV of the edge, that vertical distance falls to zero.", "The remaining notes are on the crystal's structure and ground state.", "Its volume ends 6% smaller than in the measured structure from which it began. The calculation leaves out thermal and zero-point expansion.", "Another structure of this formula, in space group P2_1/c, made of separate C₆H₄BO₂F₃ molecules whose atoms are bonded differently, lies 24 meV per atom below the crystal."]}, "run_times": {"this_property": ["r²SCAN+rVV10 single point with band energies, 5 runs (32 atoms, 32 k-points): from 13 s (bands at 86 k-points) to 18 s (bands at 293 k-points) on 16 vCPUs (AMD EPYC), summing to 81 s.", "BoltzTraP2, band interpolation and Boltzmann transport (32 atoms, 4 bands, 601 irreducible k-points): 5 s on 4 vCPUs (AMD EPYC).", "Together these used 22 vCPU-minutes."]}}